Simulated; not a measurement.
{"formula": "La3GaTe2", "space_group": "Fddd", "property": "electric field gradients and quadrupole couplings", "method": {"name": "r²SCAN+rVV10", "program": "dft", "known_error": "In our tests on 74 crystals, 83 quadrupole couplings of various elements lay typically 10% from the measured ones, and within 25% four times in five, though small ones can be far off."}, "notes": ["The gradients are for atoms at rest. Vzz is the tensor's principal value of largest size. A coupling is the size of eQVzz/h, for the isotope's tabulated quadrupole moment Q (Stone, IAEA, INDC(NDS)-0833, 2021). A site's number counts its element's sites in the structure's order.", "Spin–orbit coupling is left out, which can move the gradients at and beside Te. In our tests it moved some heavy elements' by next to nothing, and Bi's in Bi₂Se₃ by over half."], "caution": "Some of these results are doubtful; see the notes after them.", "structure": {"origin_choice": 2, "cell": {"a": 9.147, "b": 12.857, "c": 27.077}, "sites": [["La", "16e", 0.3572, 0.125, 0.125], ["La", "32h", 0.1166, 0.3672, 0.2114], ["Ga", "16g", 0.125, 0.125, 0.0413], ["Te", "16g", 0.125, 0.125, 0.3777], ["Te", "16g", 0.125, 0.125, 0.5443]], "relaxed_in": "r²SCAN+rVV10", "starting_structure": "a calculated one from the Alexandria database"}, "values": {"sites": {"La1": {"Vzz_1e21_V_per_m2": 2.62, "asymmetry": 0.21, "isotope": "139La", "quadrupole_coupling_size_MHz": 13.1, "highest_NQR_line_MHz": 2.78}, "La2": {"Vzz_1e21_V_per_m2": 4.04, "asymmetry": 0.29, "isotope": "139La", "quadrupole_coupling_size_MHz": 20.1, "highest_NQR_line_MHz": 4.28}, "Ga": {"Vzz_1e21_V_per_m2": 0.88, "asymmetry": 0.78, "Vzz_axis": "along c", "isotope": "69Ga", "quadrupole_coupling_size_MHz": 3.66, "highest_NQR_line_MHz": 2.01}, "Te1": {"Vzz_1e21_V_per_m2": -3.82, "asymmetry": 0.56}, "Te2": {"Vzz_1e21_V_per_m2": 2.84, "asymmetry": 0.69}}}, "ground_state": {"method": "r²SCAN+rVV10", "program": "dft", "energy_above_hull_meV_per_atom": 33, "magnetic_order": "none"}, "notes_on_the_results": {"notes": ["At Ga, a coarser mesh of k-points changes the gradient by 13%.", "By Löwdin's projections, Ga's p orbital along the axis of Vzz holds 0.85 electrons, and the two across it 0.87 each on average. These counts move charge from anions to cations, so they compare only between sites with like neighbours, and to about 0.03 electron. In our tests an imbalance of under 0.2 electron followed the gradient poorly.", "At La1, La2, Te1 and Te2, a coarser mesh of k-points may change the gradient by up to a quarter, or by 0.04 × 10²¹ V/m² where it is small."]}, "run_times": {"this_property": ["r²SCAN+rVV10 single point with electric field gradients, 2 runs (24 atoms): 27 s (135 k-points) and 36 s (256 k-points) on 16 vCPUs (AMD EPYC).", "r²SCAN+rVV10 single point (24 atoms, 135 k-points): 1.9 min on 16 vCPUs (Intel Xeon).", "Together these used 48 vCPU-minutes."]}}